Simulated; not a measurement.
{"formula": "SrPd6In6", "space_group": "Immm", "property": "electric field gradients and quadrupole couplings", "method": {"name": "r²SCAN", "program": "our DFT code", "known_error": "In our tests on 74 crystals, 83 quadrupole couplings of various elements lay typically 10% from the measured ones, and within 25% four times in five, though small ones can be far off."}, "notes": ["The gradients are for atoms at rest. Vzz is the tensor's principal value of largest size. A coupling is the size of eQVzz/h, for the isotope's tabulated quadrupole moment Q (Stone, IAEA, INDC(NDS)-0833, 2021). A site's number counts its element's sites in the structure's order.", "Spin–orbit coupling is left out, which can move the gradients at and beside In. In our tests it moved some heavy elements' by next to nothing, and Bi's in Bi₂Se₃ by over half."], "caution": "Some of these results are doubtful; see the notes after them.", "values": {"sites": {"Sr": {"Vzz_1e21_V_per_m2": -2.67, "asymmetry": 0.03, "isotope": "87Sr", "quadrupole_coupling_size_MHz": 19.7, "highest_NQR_line_MHz": 3.28}, "Pd1": {"Vzz_1e21_V_per_m2": -6.67, "asymmetry": 0.7, "isotope": "105Pd", "quadrupole_coupling_size_MHz": 106, "highest_NQR_line_MHz": 29.6}, "Pd2": {"Vzz_1e21_V_per_m2": -6.17, "asymmetry": 0.85, "isotope": "105Pd", "quadrupole_coupling_size_MHz": 98.5, "highest_NQR_line_MHz": 26.7}, "In1": {"Vzz_1e21_V_per_m2": -3.43, "asymmetry": 0.76, "Vzz_axis": "along b (along its bonds to In and Sr)", "isotope": "115In", "quadrupole_coupling_size_MHz": 64.0, "highest_NQR_line_MHz": 10.2}, "In2": {"Vzz_1e21_V_per_m2": -13.8, "asymmetry": 0.66, "Vzz_axis": "along b", "isotope": "115In", "quadrupole_coupling_size_MHz": 258, "highest_NQR_line_MHz": 41.4}, "In3": {"Vzz_1e21_V_per_m2": -16.7, "asymmetry": 0.43, "Vzz_axis": "along b", "isotope": "115In", "quadrupole_coupling_size_MHz": 311, "highest_NQR_line_MHz": 51.1}}}, "structure": {"cell": {"a": 5.64, "b": 9.163, "c": 9.779}, "sites": [["Sr", "2a", 0, 0, 0], ["Pd", "4h", 0, 0.2609, 0.5], ["Pd", "8k", 0.25, 0.25, 0.25], ["In", "4g", 0, 0.3412, 0], ["In", "4i", 0, 0, 0.3439], ["In", "4j", 0.5, 0, 0.1818]], "relaxed_in": "r²SCAN", "starting_structure": "a calculated one from the Alexandria database"}, "ground_state": {"method": "r²SCAN", "program": "our DFT code", "energy_above_hull_meV_per_atom": 50, "magnetic_order": "none"}, "notes_on_the_results": {"notes": ["At In1, a coarser mesh of k-points changes the gradient by 6%.", "By Löwdin's projections, In1's p orbital along the axis of Vzz holds 0.71 electrons, and the two across it 0.63 each on average; In2's p orbital along the axis of Vzz holds 0.80 electrons, and the two across it 0.61 each on average; In3's p orbital along the axis of Vzz holds 0.83 electrons, and the two across it 0.63 each on average. These counts move charge from anions to cations, so they compare only between sites with like neighbours, and to about 0.03 electron. In our tests such counts followed large changes of a gradient, but not always those of about 10%.", "The gradient at Pd1 and Pd2 is what is left of large parts that cancel. In our repeats of gradients over 0.3 × 10²¹ V/m² that passed our other checks, our DFT code's and VASP's sizes differed by over a quarter at 3 of 36 sites of Pd and 12 of 55 of Pt.", "At Sr, Pd1 and Pd2, a coarser mesh of k-points may change the gradient by up to a quarter, or by 0.04 × 10²¹ V/m² where it is small.", "Where the asymmetry is near 1, Vzz's sign and axis say little."]}, "run_times": {"this_property": ["Our DFT code, r²SCAN single point with electric field gradients, 2 runs (13 atoms): 15 s (360 k-points) and 23 s (768 k-points) on 16 vCPUs (AMD EPYC).", "Our DFT code, r²SCAN single point (13 atoms, 360 k-points): 18 s on 16 vCPUs (AMD EPYC).", "Together these used 15 vCPU-minutes."]}}